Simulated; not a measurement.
{"formula": "LiC5H3O2N4·2H2O", "space_group": "P1", "property": "large polarons", "method": {"name": "r²SCAN+rVV10, by Fröhlich's model and Feynman's solution of it, from the band masses, the Born charges and the vibrations at Γ, with the response to a field in r²SCAN", "program": "dft", "known_error": "In our tests on six simple semiconductors and halides, the electrons' coupling lay within 20% of the value that follows from measurements in five (listed by Devreese, arXiv:cond-mat/0004497) and was half of it in CuCl (whose measured phonon we took from memory), and holes, edges of d or f bands and compounds of Pb, Bi or Po weren't tested."}, "notes": ["Masses are in electron masses, at the polar phonons' energy from each band edge, and α is the Fröhlich coupling. The model leaves out short-range forces, which can trap a carrier whatever its α.", "Here k is in the reciprocal vectors of the cell that is given.", "The remaining notes are on the crystal's structure and ground state.", "The gap in r²SCAN+rVV10 is typically 20 to 30% too narrow, by our tests."], "structure": {"cell": {"a": 4.434, "b": 5.44, "c": 8.351, "alpha": 105.48, "beta": 103.2, "gamma": 94.7}, "sites": [["Li", "1a", -0.0038, 0.0018, 0.0005], ["C", "1a", 0.1162, 0.6483, 0.5011], ["C", "1a", 0.2314, 0.6192, 0.7643], ["C", "1a", 0.7942, 0.9838, 0.5326], ["C", "1a", 0.93, 0.7681, 0.264], ["C", "1a", 0.9769, 0.822, 0.6062], ["O", "1a", 0.3772, 0.2153, 0.166], ["O", "1a", 0.6456, 0.1468, 0.6044], ["O", "1a", 0.7402, 0.2554, 0.9455], ["O", "1a", 0.8858, 0.7556, 0.1067], ["N", "1a", 0.0528, 0.8007, 0.7713], ["N", "1a", 0.1019, 0.6138, 0.3342], ["N", "1a", 0.2767, 0.5209, 0.6047], ["N", "1a", 0.7877, 0.9469, 0.3617], ["H", "1a", 0.3025, 0.3752, 0.2219], ["H", "1a", 0.3364, 0.5517, 0.8715], ["H", "1a", 0.4111, 0.3791, 0.5733], ["H", "1a", 0.4986, 0.2528, 0.0886], ["H", "1a", 0.6471, 0.0503, 0.2973], ["H", "1a", 0.6917, 0.2129, 0.8187], ["H", "1a", 0.8249, 0.4414, 0.993]], "relaxed_in": "r²SCAN+rVV10", "starting_structure": "a measured one from the Crystallography Open Database"}, "values": {"electron_frohlich_coupling": 2.88, "electron_polaron_binding_meV": 260, "electron_polaron_mass_m_e": 6.1, "hole_frohlich_coupling": 4.55, "hole_polaron_binding_meV": null, "hole_polaron_mass_m_e": null, "mean_longitudinal_polar_phonon_meV": 87}, "ground_state": {"method": "r²SCAN+rVV10", "program": "dft", "energy_above_hull_meV_per_atom": 81, "magnetic_order": "none"}, "notes_on_the_results": {"notes": ["ε∞ is 2.75 and ε₀ is 4.11, and 1/ε∞ − 1/ε₀, as a mean over directions, is 0.120. The longitudinal polar modes that screen most lie between 27 and 398 meV. One mean stands for them only roughly.", "Electrons, at the zone-boundary point k = (0, 0.5, 0): the conductivity mass is 2.8, and α uses ⟨√m⟩² = 2.9. Summed over the polar modes, α is 2.88, and with a mean phonon of 87 meV the length √(ħ/2mω) is 3.9 Å. The polaron is bound by 260 meV, and its mass is 6.1. With the band's anisotropy, the coupling adds to the polaron's mass, to first order, as α = 3.68 would in a round band. By direction and band, the masses run from about 1.1 to 19 or more, so one mass stands for them only roughly. So heavy a carrier, with so short a length, may really be a small polaron, which this model doesn't describe. Many carriers would lie further from the edge than the band was followed, so the conductivity mass and the polaron's mass are rough. The band is no ellipsoid, and by a rough estimate its warping could change the polaron's mass by a tenth to a fifth.", "Holes, at the zone-boundary point k = (0.5, 0, 0): the conductivity mass is 11, and α uses ⟨√m⟩² = 7.2. Summed over the polar modes, α is 4.55, and with a mean phonon of 86 meV the length √(ħ/2mω) is 2.5 Å. The polaron is bound by 420 meV, and its mass is 34. By direction and band, the masses run from about 4.1 to 14 or more, so one mass stands for them only roughly. The polaron's binding and mass count as no value, and α is rough, since the length is too short for a model that treats the crystal as a continuum. Many carriers would lie further from the edge than the band was followed, so the conductivity mass and the polaron's mass are rough.", "Each band within 0.12 eV of an edge is calculated out to 0.4 Å⁻¹ from it, and interpolated smoothly between the calculated directions. The conductivity mass is from the carriers' mean squared speed in those bands, by Boltzmann's weights. Their kT is set to two fifths of the phonons' energy, so that a parabolic band's current would be carried at that energy.", "For the coupling and the range of masses, a band is taken as a parabola in each direction, which understates α and the polaron's mass where it flattens further out. Where it doesn't reach the phonons' energy, the parabola is fitted where it comes nearest to that, and is rough. In the coupling, a split-off band counts by its Boltzmann factor at 300 K, or is left out if it's over 0.04 eV away and flat in some direction. A polaron's mass is the conductivity mass times the factor that Feynman's whole solution gives for the ellipsoid that best fits its band.", "The remaining notes are on the crystal's structure and ground state.", "Its volume ends 5% smaller than in the measured structure from which it began. The calculation leaves out thermal and zero-point expansion."]}, "run_times": {"this_property": ["r²SCAN+rVV10 finite-difference Γ-point phonons with their ground state (21 atoms, 60 k-points): 5.5 min on 16 vCPUs (Intel Xeon).", "r²SCAN DFPT permittivity and Born charges with their ground state (21 atoms, 60 k-points, further k-points of its own for the field's response): 11 s on 16 vCPUs (AMD EPYC).", "r²SCAN+rVV10 single point with band energies, 8 runs (21 atoms, 60 k-points): from 4 s to 8 s (both of those: bands at 15 k-points) on 16 vCPUs (AMD EPYC), summing to 49 s.", "Together these used 1.7 vCPU-hours."]}}